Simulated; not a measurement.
{"material": "amorphous SiO₂/largely crystalline HfO₂ with an oxide layer of 50% Ce and 50% Sc", "family": "dipole layers between amorphous silica and largely crystalline hafnia", "design": {"dopant": "Sc", "codopant": "Ce", "share": 50}, "added_cations_1e14_per_cm2": {"Ce": 3.63, "Sc": 3.63}, "method": "Learned potentials made this structure. NEP89 quenched the two films, and PET-MAD relaxed them, and then, with every mass set to 25 u, melted the middle of the stack at 5000 K, held it at 3200 K for 4.5 ps, cooled it to 1400 K in 9 ps and then to 100 K, and relaxed it. r²SCAN at 500 eV (PAW, Γ point, dipole correction) then relaxed it for up to 12 steps, towards 0.12 eV/Å. Atoms tagged 0 stayed where the potentials put them, and those tagged 2 moved as one body. The undoped stacks' and crystalline oxides' values were calculated beforehand in the DFT code, with the same PAW files. A threshold shift is the vacuum step of a blank, which is the same stack with a layer of HfO₂, less this stack's.", "check_against_measurements": "This method missed its check: for six elements, differences between mean shifts were 0.32 V off, where 0.25 was allowed and predicting no change gives 0.44. That supports a large change's direction, and not its size. The other quantities are unchecked. No measured shift was compared for Ce. Measured with Sc alone, in other stacks: −0.05 V for a whole film of its oxide, with fixed charge taken out (Adachi et al., ECS Transactions 11(4), 157, 2007).", "limits": "There is no silicon channel, gate metal or fixed charge, and the layer was put at the interface by hand. The potentials have no explicit long-range electrostatics. PET-MAD's energies favour large dipoles more than r²SCAN's do, so it probably exaggerates differences between layers. The slab's free faces can set its gap. The melt's height is fixed by an assumed volume for each oxide, which the added thickness mostly repeats.", "note": "This is one small glass. Its step scatters from glass to glass by 0.6 to 1.2 V, depending on the layer, so only the mean of many is a prediction. A state's shares are as the DFT code divides it among the atoms, and another division would give other shares.", "zero_of_the_shifts": "The blank only adds HfO₂ to HfO₂, which should shift nothing, yet its vacuum step lies 0.26 ± 0.05 V from that of the stack with no layer, for an unknown cause. So the zero of these shifts is unsure by about that much, and those from the blank were mostly more negative than the measured ones.", "threshold_shift_of_all_cells_V": {"mean": -0.417, "standard_error": 0.062, "cells": 126, "mean_from_the_stack_with_no_layer": -0.152}, "r2SCAN": {"vacuum_step_hafnia_less_silica_eV": -2.134, "slab_gap_eV": 0.67, "highest_filled_state_shares": {"O": 0.95, "Si": 0.03, "Hf": 0.0, "Ce": 0.0, "Sc": 0.02}, "lowest_empty_state_shares": {"O": 0.03, "Si": 0.0, "Hf": 0.0, "Ce": 0.97, "Sc": 0.0}, "threshold_shift_V": 0.439, "largest_force_left_eV_per_angstrom": 0.064, "dopants": {"Ce": {"effective_coordination_number": 5.05, "oxygen_bond_angstrom": 2.234, "share_of_its_oxygens_on_Si": 0.5, "share_of_its_oxygens_on_Hf": 0.56}, "Sc": {"effective_coordination_number": 4.38, "oxygen_bond_angstrom": 2.048, "share_of_its_oxygens_on_Si": 0.53, "share_of_its_oxygens_on_Hf": 0.47}}, "Si_O_Si_bridges": 38, "oxygens_on_one_Si": 20, "O_O_bonds": 0}, "structure_from_the_learned_potentials": {"cell_angstrom": [10.5, 10.5, 29.0], "elements": "O O O O O Si Si O O O O O O O Si O O Si O O O Si Si Si Si O O Si O O O Si O Si O O O O O O O Si O O O Si O Si O O Si Si O O Si O Si O O Si Si O O O Si O Si O O Si O Si O O O O Hf Hf O Hf Hf O O O O O O O O Hf O O Hf Hf O Hf O Hf Hf O O O Hf O Hf Hf O Hf O Hf O O O O Hf O Hf Hf O Hf O Hf O Hf O O O O O O O O O O O O O O O Hf Hf Hf O O O Ce O O Ce O O O Ce O Sc Sc O O O O Sc O Ce O Sc O", "tags": "0001000011000001111000010111010011111001001001101011111011010011100111102112122122111112222121222111112112221121221212221112111222121122212121121111111111111111111111", "positions_angstrom": [[8.595, 2.858, 5.174], [7.49, 2.323, 7.484], [4.572, 2.184, 7.769], [8.219, 3.029, 15.415], [8.938, 7.068, 8.426], [7.246, 3.088, 6.075], [4.482, 1.883, 6.18], [7.182, 4.684, 6.358], [7.088, 1.508, 11.036], [3.899, 8.385, 10.207], [0.291, 10.341, 7.839], [3.583, 8.041, 5.722], [9.866, 8.601, 6.132], [5.073, 6.066, 6.286], [10.054, 2.414, 5.776], [1.369, 5.223, 12.396], [2.702, 7.381, 14.928], [3.639, 9.751, 9.363], [6.711, 1.747, 13.651], [5.875, 2.416, 5.495], [7.478, 7.368, 6.324], [3.532, 6.531, 6.326], [8.811, 2.454, 8.406], [3.613, 8.38, 11.789], [6.568, 6.095, 6.861], [5.936, 3.99, 14.506], [2.412, 0.076, 10.092], [1.272, 4.318, 16.463], [2.935, 6.519, 7.847], [3.19, 4.48, 9.889], [10.207, 0.818, 5.438], [3.209, 9.513, 6.31], [1.121, 0.569, 12.452], [9.432, 8.403, 11.181], [10.473, 0.012, 14.827], [3.136, 2.142, 11.499], [8.968, 1.116, 9.283], [2.65, 5.409, 5.513], [6.499, 6.269, 8.482], [6.931, 9.886, 12.878], [4.184, 0.282, 5.934], [2.167, 3.931, 6.054], [1.254, 6.034, 9.721], [8.343, 9.506, 7.951], [10.048, 2.59, 7.386], [7.711, 6.742, 9.556], [5.359, 3.262, 10.451], [9.527, 10.202, 8.848], [8.538, 3.622, 9.426], [0.786, 3.398, 5.35], [3.877, 3.587, 11.061], [10.254, 0.064, 13.182], [10.097, 9.401, 10.109], [5.02, 0.039, 9.441], [1.133, 6.37, 11.313], [2.064, 4.099, 7.688], [2.529, 0.632, 11.616], [4.752, 7.544, 12.579], [1.741, 9.798, 5.714], [7.347, 3.221, 14.085], [8.673, 8.107, 7.156], [3.147, 9.31, 7.912], [10.144, 6.986, 11.369], [4.047, 4.456, 12.408], [6.189, 5.304, 15.419], [3.262, 2.797, 5.649], [2.335, 5.307, 8.759], [7.511, 5.72, 10.747], [9.66, 9.124, 12.628], [7.463, 0.872, 12.432], [9.044, 1.062, 12.796], [0.245, 10.005, 6.248], [3.919, 2.769, 23.759], [7.692, 6.936, 17.872], [7.623, 5.938, 15.039], [1.477, 2.768, 23.82], [9.28, 9.667, 16.338], [2.627, 4.518, 23.394], [9.127, 8.018, 21.805], [4.048, 8.143, 19.669], [0.038, 6.267, 22.295], [9.168, 9.773, 23.756], [7.599, 6.284, 20.228], [9.957, 8.003, 17.72], [5.064, 1.695, 19.264], [2.633, 9.739, 19.721], [1.706, 4.51, 18.05], [9.167, 2.772, 23.758], [6.726, 2.77, 23.812], [2.626, 1.018, 23.393], [6.406, 1.02, 21.994], [4.871, 6.361, 20.265], [7.873, 4.52, 23.387], [2.745, 4.842, 19.702], [1.477, 9.766, 23.818], [0.04, 2.77, 22.289], [9.129, 1.026, 21.802], [4.04, 8.122, 16.268], [3.249, 1.197, 19.786], [5.313, 9.686, 20.096], [5.05, 6.389, 15.19], [7.924, 9.637, 19.25], [2.626, 8.017, 23.395], [7.91, 8.112, 10.612], [9.08, 4.569, 19.734], [5.288, 6.27, 22.285], [6.402, 4.52, 21.996], [7.873, 8.019, 23.387], [8.027, 1.558, 18.476], [7.686, 3.136, 17.332], [3.879, 1.02, 21.808], [10.21, 6.255, 20.088], [6.726, 6.27, 23.811], [3.919, 9.772, 23.765], [6.329, 0.229, 18.481], [3.878, 8.024, 21.808], [1.222, 8.765, 18.603], [7.876, 1.02, 23.385], [1.155, 1.019, 22.004], [0.042, 9.768, 22.289], [4.359, 4.478, 18.688], [6.194, 5.778, 18.801], [5.961, 1.978, 16.844], [5.289, 2.77, 22.286], [0.836, 2.771, 16.218], [4.986, 9.883, 17.234], [10.041, 2.8, 20.116], [1.153, 4.52, 22.008], [1.479, 6.267, 23.826], [3.922, 6.27, 23.762], [10.41, 9.503, 20.117], [6.727, 9.771, 23.813], [2.495, 2.956, 20.24], [7.17, 4.0, 19.208], [9.124, 4.526, 21.803], [3.875, 4.524, 21.805], [9.168, 6.269, 23.767], [7.492, 10.388, 16.425], [1.154, 8.014, 22.006], [8.746, 7.822, 19.603], [5.288, 9.771, 22.29], [9.12, 6.417, 16.426], [9.134, 4.578, 17.658], [6.404, 8.021, 21.996], [0.109, 0.105, 17.68], [5.534, 0.454, 15.246], [2.353, 9.077, 16.99], [4.816, 7.284, 17.935], [6.741, 7.872, 13.522], [0.352, 5.533, 15.906], [6.225, 4.699, 16.928], [2.288, 7.114, 19.29], [3.031, 5.761, 13.764], [2.766, 4.416, 15.705], [1.557, 0.954, 16.331], [5.825, 1.721, 9.19], [3.46, 9.945, 12.341], [8.881, 8.081, 15.257], [8.029, 3.848, 12.819], [2.211, 7.518, 11.911], [9.493, 0.814, 19.568], [2.641, 1.55, 17.904], [4.022, 3.024, 17.052], [3.588, 1.362, 15.487], [7.349, 3.8, 10.993], [5.306, 8.886, 14.863]]}, "structure_after_r2SCAN": {"cell_angstrom": [10.5, 10.5, 29.0], "elements": "O O O O O Si Si O O O O O O O Si O O Si O O O Si Si Si Si O O Si O O O Si O Si O O O O O O O Si O O O Si O Si O O Si Si O O Si O Si O O Si Si O O O Si O Si O O Si O Si O O O O Hf Hf O Hf Hf O O O O O O O O Hf O O Hf Hf O Hf O Hf Hf O O O Hf O Hf Hf O Hf O Hf O O O O Hf O Hf Hf O Hf O Hf O Hf O O O O O O O O O O O O O O O Hf Hf Hf O O O Ce O O Ce O O O Ce O Sc Sc O O O O Sc O Ce O Sc O", "tags": "0001000011000001111000010111010011111001001001101011111011010011100111102112122122111112222121222111112112221121221212221112111222121122212121121111111111111111111111", "positions_angstrom": [[8.595, 2.858, 5.174], [7.49, 2.323, 7.484], [4.572, 2.184, 7.769], [7.882, 2.958, 15.388], [8.938, 7.068, 8.426], [7.246, 3.088, 6.075], [4.482, 1.883, 6.18], [7.182, 4.684, 6.358], [7.021, 1.459, 10.963], [3.751, 8.392, 10.214], [0.291, 10.341, 7.839], [3.583, 8.041, 5.722], [9.866, 8.601, 6.132], [5.073, 6.066, 6.286], [10.054, 2.414, 5.776], [1.143, 5.166, 12.288], [2.417, 7.515, 14.744], [3.551, 9.77, 9.376], [6.474, 1.716, 13.533], [5.875, 2.416, 5.495], [7.478, 7.368, 6.324], [3.532, 6.531, 6.326], [8.811, 2.454, 8.406], [3.428, 8.365, 11.778], [6.568, 6.095, 6.861], [5.632, 3.915, 14.424], [2.308, 0.101, 10.079], [0.896, 4.32, 16.372], [2.935, 6.519, 7.847], [3.144, 4.492, 9.915], [10.207, 0.818, 5.438], [3.209, 9.513, 6.31], [0.962, 0.594, 12.427], [9.332, 8.407, 11.132], [10.231, -0.053, 14.771], [3.046, 2.137, 11.534], [8.989, 1.122, 9.292], [2.65, 5.409, 5.513], [6.499, 6.269, 8.482], [6.771, 9.848, 12.832], [4.184, 0.282, 5.934], [2.167, 3.931, 6.054], [1.176, 6.017, 9.642], [8.343, 9.506, 7.951], [10.048, 2.59, 7.386], [7.693, 6.751, 9.538], [5.29, 3.255, 10.511], [9.527, 10.202, 8.848], [8.519, 3.625, 9.422], [0.786, 3.398, 5.35], [3.8, 3.587, 11.094], [10.093, 0.053, 13.123], [10.076, 9.389, 10.109], [4.928, 0.048, 9.521], [0.98, 6.334, 11.217], [2.064, 4.099, 7.688], [2.388, 0.642, 11.605], [4.594, 7.541, 12.552], [1.741, 9.798, 5.714], [7.074, 3.189, 14.027], [8.673, 8.107, 7.156], [3.147, 9.31, 7.912], [10.009, 6.976, 11.284], [3.888, 4.484, 12.428], [5.79, 5.239, 15.335], [3.262, 2.797, 5.649], [2.335, 5.307, 8.759], [7.483, 5.748, 10.753], [9.538, 9.106, 12.588], [7.305, 0.834, 12.377], [8.868, 1.047, 12.791], [0.245, 10.005, 6.248], [3.392, 2.764, 23.66], [7.246, 6.887, 17.772], [7.226, 5.895, 14.977], [0.951, 2.763, 23.721], [8.897, 9.658, 16.202], [2.1, 4.513, 23.295], [8.6, 8.012, 21.706], [3.517, 8.115, 19.587], [-0.488, 6.262, 22.196], [8.641, 9.768, 23.656], [7.06, 6.317, 20.151], [9.485, 8.006, 17.568], [4.62, 1.711, 19.133], [2.098, 9.717, 19.656], [1.266, 4.479, 17.969], [8.64, 2.767, 23.659], [6.199, 2.765, 23.714], [2.099, 1.013, 23.294], [5.88, 1.015, 21.895], [4.321, 6.314, 20.164], [7.346, 4.514, 23.288], [2.336, 4.829, 19.614], [0.95, 9.761, 23.719], [-0.487, 2.764, 22.19], [8.603, 1.021, 21.703], [3.683, 8.14, 16.156], [2.83, 1.14, 19.68], [4.738, 9.724, 19.963], [4.673, 6.346, 15.13], [7.394, 9.617, 19.176], [2.099, 8.012, 23.296], [7.82, 8.149, 10.546], [8.607, 4.567, 19.639], [4.762, 6.265, 22.186], [5.876, 4.515, 21.897], [7.347, 8.014, 23.288], [7.535, 1.541, 18.413], [7.228, 3.114, 17.257], [3.352, 1.015, 21.709], [9.697, 6.272, 19.982], [6.2, 6.265, 23.712], [3.393, 9.767, 23.666], [5.86, 0.224, 18.369], [3.351, 8.019, 21.709], [0.742, 8.757, 18.499], [7.349, 1.015, 23.286], [0.628, 1.014, 21.905], [-0.485, 9.762, 22.19], [3.923, 4.46, 18.559], [5.705, 5.77, 18.709], [5.53, 1.964, 16.718], [4.762, 2.764, 22.187], [0.567, 2.758, 16.064], [4.574, 9.909, 17.048], [9.55, 2.79, 20.017], [0.626, 4.515, 21.909], [0.952, 6.262, 23.727], [3.395, 6.265, 23.663], [9.879, 9.472, 20.008], [6.2, 9.766, 23.714], [2.099, 2.923, 20.091], [6.724, 4.002, 19.119], [8.597, 4.521, 21.704], [3.348, 4.519, 21.706], [8.641, 6.264, 23.668], [7.134, 10.414, 16.287], [0.628, 8.009, 21.907], [8.244, 7.818, 19.515], [4.761, 9.766, 22.191], [8.704, 6.386, 16.366], [8.686, 4.57, 17.56], [5.878, 8.016, 21.897], [-0.328, 0.084, 17.576], [5.184, 0.486, 15.093], [1.968, 9.032, 16.948], [4.368, 7.304, 17.866], [6.512, 7.839, 13.53], [-0.06, 5.507, 15.822], [5.786, 4.656, 16.844], [1.788, 7.09, 19.186], [2.703, 5.741, 13.71], [2.41, 4.484, 15.663], [1.184, 0.894, 16.203], [5.77, 1.704, 9.208], [3.27, 9.921, 12.358], [8.411, 8.067, 15.112], [7.82, 3.857, 12.825], [2.056, 7.459, 11.865], [9.009, 0.801, 19.478], [2.225, 1.456, 17.8], [3.552, 2.971, 16.97], [3.204, 1.334, 15.374], [7.294, 3.828, 10.948], [5.098, 8.847, 14.797]]}, "run_times": ["melt and quench of 2 cells with the learned potential PET-MAD, 64 runs (166 atoms): 2,159 to 4,455 s each on 4 vCPUs (AMD EPYC, Intel Xeon).", "r²SCAN relaxation, 127 runs (166 atoms): 387 to 5,953 s each on 16 vCPUs (AMD EPYC, Intel Xeon).", "HSE06 single point, 4 runs (166 atoms): 468 to 1,099 s each on 16 vCPUs (AMD EPYC, Intel Xeon)."]}